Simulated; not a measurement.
{"formula": "NbPdSi", "space_group": "Pnma", "property": "optical response and colour of a metal", "method": {"name": "r²SCAN", "program": "dft", "known_error": "In our tests on 21 metals, its reflectance near 633 nm missed the measured one by 4 percentage points in the median, but by 19 to 28 in copper, TiN and AuAl₂, and in an earlier test by 38 in VN."}, "notes": ["The spectrum is that of independent particles, without local fields or spin–orbit coupling. The free electrons' damping isn't calculated, but taken as 0.1 eV. The transitions between bands are smeared by 0.1 eV, and their lifetimes, which would smooth peaks and dips, are left out.", "A reflectance is a flat surface's at normal incidence, and the colour is that of its mirror reflection in daylight. They and ε are means over polarisations. The film is free-standing and has that mean ε, and the sunlight is AM1.5G. The sphere is far smaller than the wavelength, and a value for a range is a mean over photon energy.", "The lowest plasmon is taken as the first energy at which ε₁ rises through zero with an ε₂ under 2, or under 5 if that zero is sharp. The strongest peak of energy loss can lie far higher. Over 8 eV ε₁ often grazes zero, so the plasmon can be many eV wide, and another zero could have counted. Its energy hasn't been tested against measurement."], "values": {"unscreened_plasma_energy_of_free_electrons_eV": 2.82, "least_unscreened_plasma_energy_over_polarisations_eV": 2.69, "polarisation_of_plasmon_and_onset": "none, as they are those of the mean ε", "lowest_plasmon_eV": 20.52, "interband_onset_eV": null, "reflectance_percent": {"450 nm": 50, "550 nm": 53, "633 nm": 52, "650 nm": 53}, "permittivity_at_633_nm": {"ε1": 6.5, "ε2": 23}, "interband_ε2": {"0.5 eV": 52, "0.75 eV": 28, "1 eV": 23, "1.25 eV": 26, "1.5 eV": 30, "2 eV": 23, "3 eV": 14, "5 eV": 11}, "colour_CIELAB": {"L*": 78, "a*": -2, "b*": 2, "C*": 3}, "sunlight_absorbed_by_an_opaque_piece_percent": 46, "daylight_through_a_10_nm_film_percent": 20, "width_of_hyperbolic_range_eV": 0.0, "absorption_of_a_small_sphere_in_water_um2_per_um3": {"400 to 700 nm": 13, "700 to 1350 nm": 4.2}, "mean_interband_ε2_from_800_to_2500_nm": 29}, "structure": {"cell": {"a": 6.462, "b": 3.754, "c": 7.449}, "sites": [["Nb", "4c", 0.0275, 0.25, 0.1637], ["Pd", "4c", 0.1479, 0.25, 0.5625], ["Si", "4c", 0.2692, 0.25, 0.8697]], "relaxed_in": "r²SCAN", "starting_structure": "a calculated one from the Materials Project"}, "ground_state": {"method": "r²SCAN", "program": "dft", "energy_above_hull_meV_per_atom": 0, "magnetic_order": "none"}, "notes_on_the_results": {"notes": ["The free electrons' plasma energy is 2.82 eV (2.9 along a, 2.7 along b and 2.9 along c). The mean ε₁ first rises through zero at 0.77 eV, but with an ε₂ of 29 that is too damped to count as a plasmon. The lowest zero that is sharp, or has little loss, is the plasmon at 20.52 eV.", "Up to 8 eV, the mean ε₂ of the transitions between bands has a local peak of 30 at 1.4 eV. It is already over 1 at 0.3 eV, the lowest energy that is looked at, so no onset is given. A clear window, in which it stays under 1 just above the plasmon, is looked for only where the plasmon lies under 5 eV.", "At 633 nm, depending on the polarisation, it reflects 50% along a, 51% along b and 56% along c, a contrast of 6 points.", "The absorption of a small sphere of it in water has no strong, clear peak between 0.5 and 5 eV, but rises to 41 μm² per μm³ by 5 eV. The sphere's plasmon needs ε₁ near −3.5 and a small ε₂.", "From 2.49 eV to 3.77 eV, ε₁ is negative for one polarisation and positive for another, and that is the widest of several such stretches. But to count as hyperbolic it has to be larger in size than ε₂ in both, and no such range is 0.05 eV wide. Within that stretch it comes nearest at 3.36 eV, where ε is 3.9 + 12i along a, 3.0 + 12i along b and −2.9 + 14i along c."]}, "run_times": {"this_property": ["r²SCAN single point with independent-particle optics (12 atoms, 320 k-points, 96 empty bands): 34 min on 4 vCPUs (AMD EPYC)."]}}